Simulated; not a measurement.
{"formula": "Ca2In2S5", "space_group": "P-3m1", "property": "Seebeck coefficient against doping and temperature", "of": {"carriers": "holes"}, "method": {"name": "Boltzmann equation at a constant relaxation time, on HSE06's bands with spin–orbit coupling, as our own script fitted them to its levels and r²SCAN's", "program": "The DFT code and BoltzTraP2 26.3.1", "known_error": "In our only tests with gaps over 1 eV in r²SCAN, on three oxides and TiCoSb, whose gaps reach 2.2 eV, it fell short of all 14 measured coefficients, typically by a third. Our checks add no k-points between the lines that a note describes, so a value can occasionally be off by several times what they show, above all where many bands cross near an edge, as in a supercell."}, "notes": ["Each mass is that of one parabolic band with as many holes and the same conductivity or Seebeck coefficient.", "While one sign of carrier conducts, the coefficient depends on how the relaxation time changes with energy, and not on its length. The second set of values has scattering in proportion to the density of states, which in doped crystals missed measurements by more, nearly always falling short, and sometimes had the wrong sign.", "The highest power factor is sought among the dopings of 10¹⁷ to 10²¹ per cm³ that give the coefficient the carriers' own sign, and leave the Fermi level within 0.5 eV of the gap.", "Doping only moves the Fermi level in the static crystal's bands, which is crude at 10²¹ per cm³. Phonon drag and polarons are left out, and whether the crystal can be so doped or so heated isn't calculated.", "The remaining notes are on the crystal's structure and ground state.", "The gap in r²SCAN+rVV10 is typically 20 to 30% too narrow, by our tests."], "caution": "Some of these results are doubtful; see the notes after them.", "values": {"net_doping_per_cm3": [1e+18, 1e+19, 1e+20, 1e+21], "seebeck_coefficient_microvolt_per_K": {"300 K": [527, 332, 162, 33], "600 K": [627, 429, 238, 64], "900 K": [672, 474, 278, 95]}, "seebeck_coefficient_with_scattering_by_density_of_states_microvolt_per_K": {"300 K": [480, 284, 117, 25], "600 K": [586, 389, 204, 46], "900 K": [637, 439, 246, 62]}, "seebeck_coefficient_by_axis_microvolt_per_K": {"a": {"300 K": [527, 332, 161, 33], "600 K": [627, 429, 237, 64], "900 K": [672, 474, 277, 94]}, "c": {"300 K": [null, null, null, null], "600 K": [null, null, null, null], "900 K": [null, null, null, null]}}, "conductivity_over_relaxation_time_1e18_per_ohm_m_s": {"300 K": [0.021, 0.21, 1.9, 19], "600 K": [0.019, 0.19, 1.9, 18], "900 K": [0.018, 0.18, 1.8, 17]}, "conductivity_over_relaxation_time_by_axis_1e18_per_ohm_m_s": {"a": {"300 K": [0.032, 0.31, 2.8, 28], "600 K": [0.029, 0.29, 2.8, 27], "900 K": [0.028, 0.28, 2.7, 25]}, "c": {"300 K": [null, null, null, null], "600 K": [null, null, null, null], "900 K": [null, null, null, null]}}, "undoped_seebeck_coefficient_microvolt_per_K": {"900 K": -636}, "undoped_seebeck_coefficient_with_scattering_by_density_of_states_microvolt_per_K": {"900 K": -918}, "undoped_seebeck_coefficient_by_axis_microvolt_per_K": {"a": {"900 K": -602}, "c": {"900 K": -943}}, "undoped_conductivity_over_relaxation_time_1e18_per_ohm_m_s": {"900 K": 0.0002}, "undoped_conductivity_over_relaxation_time_by_axis_1e18_per_ohm_m_s": {"a": {"900 K": 0.00027}, "c": {"900 K": 5.9e-05}}, "undoped_carriers_of_each_sign_per_cm3": {"900 K": 1800000000000000.0}, "fermi_level_below_the_valence_band_top_eV": {"300 K": [-0.1, -0.04, 0.04, 0.25], "600 K": [-0.25, -0.13, 0.0, 0.24], "900 K": [-0.43, -0.25, -0.06, 0.22]}, "conductivity_mass_in_electron_masses": {"300 K": [1.3, 1.4, 1.5, 1.5], "600 K": [1.5, 1.5, 1.5, 1.6], "900 K": [1.5, 1.5, 1.5, 1.7]}, "seebeck_mass_in_electron_masses": {"300 K": [1.3, 1.3, 1.5, 1.1], "600 K": [1.4, 1.4, 1.4, 1.1], "900 K": [1.3, 1.3, 1.3, 1.1]}, "highest_power_factor_over_relaxation_time_1e10_W_per_m_K2_s": {"300 K": 5.6, "600 K": 13, "900 K": 19}, "doping_at_that_power_factor_per_cm3": {"300 K": 2e+20, "600 K": 3e+20, "900 K": 4e+20}, "seebeck_coefficient_at_that_power_factor_microvolt_per_K": {"300 K": 114, "600 K": 156, "900 K": 167}, "gap_of_these_bands_eV": 1.64}, "structure": {"cell": {"a": 4.014, "c": 16.074}, "sites": [["Ca", "2d", "1/3", "2/3", 0.1024], ["In", "2d", "1/3", "2/3", 0.6567], ["S", "1a", 0, 0, 0], ["S", "2d", "1/3", "2/3", 0.4081], ["S", "2d", "1/3", "2/3", 0.8041]], "relaxed_in": "r²SCAN+rVV10", "starting_structure": "a calculated one, made by putting other elements into a structure from the Materials Project or the Crystallography Open Database and relaxing it with the learned potential PET-OMat"}, "ground_state": {"method": "r²SCAN+rVV10", "program": "dft", "energy_above_hull_meV_per_atom": 40, "magnetic_order": "none"}, "notes_on_the_results": {"notes": ["The bands are r²SCAN's, corrected by a fit to HSE06's own levels at 37 k-points. Near the edges the fit misses a point that is left out of it by about 1 meV, on average.", "The bands have a gap of 1.64 eV, against a gap of 1.11 eV in r²SCAN with spin–orbit coupling.", "The sums count the calculated bands' states within 1.2 eV of the band edges, with BoltzTraP2's limit on the Fermi function's argument (fd._FD_XMAX) set to 60. For the second set, our script finds the mean squared velocity at each energy in bins of 0.005 meV, on up to eight randomly shifted k-meshes.", "BoltzTraP2 interpolated the bands from 385 k-points that symmetry leaves distinct, and misses further points near the edges by about 1 meV. The crystal's lattice planes lie up to 16.1 Å apart, so each k-point near a band edge was put on a line of 16 across the zone, at right angles to those planes. As a check, the sums were repeated with lines of half as many, and with a Fourier series that is smoother from one line to the next, each time with other random shifts. That changes the given tables of Seebeck coefficients and conductivities by 2% or less, with a coefficient's size taken as at least 86 μV/K and at most 500. The values along an axis are null wherever it conducts under 2% as well as the best, since the fit's errors of a few meV can exceed the bands' own dispersion along it.", "The undoped values hang on the gap, and the coefficient above all on the assumption that electrons and holes have the same relaxation time. At 900 K they hold only for a perfect crystal, since a real one's defects can outnumber so few carriers. At 300 and 600 K so few carriers cross the gap that they aren't given.", "The values without an axis are for grains of all orientations side by side. It can conduct under 5% as well along c as it does at best, so the coefficient there is of little use."]}, "run_times": {"this_property": ["r²SCAN single point, 2 runs (9 atoms): 8 s (72 k-points) and 8 s (225 k-points) on 4 vCPUs (AMD EPYC).", "r²SCAN single point with band energies, 2 runs (9 atoms, 72 k-points): 7 s (bands at 4 k-points) and 17 s (bands at 59 k-points) on 4 vCPUs (AMD EPYC).", "r²SCAN+SOC single point with band energies, 4 runs (9 atoms, 72 k-points): from 9 s (bands at 7 k-points) to 16 s (bands at 32 k-points) on 16 vCPUs (Intel Xeon), summing to 47 s.", "Gaussian-process model of a hybrid's correction to the bands, 3 runs: 1 to 2 s each on 4 vCPUs (AMD EPYC), summing to 4 s.", "HSE06+SOC single point with band energies, 2 runs (9 atoms, 36 k-points, light settings): 1.9 min (bands at 12 k-points) and 2.2 min (bands at 18 k-points) on 16 vCPUs (Intel Xeon).", "r²SCAN+SOC single point with band energies, 2 runs (9 atoms, 72 k-points): 1.9 min (bands at 165 k-points) and 1.9 min (bands at 166 k-points) on 16 vCPUs (Intel Xeon).", "BoltzTraP2, band interpolation and Boltzmann transport, 3 runs (9 atoms, 9 bands): from 20 s (201 irreducible k-points) to 34 s (385 irreducible k-points) on 4 vCPUs (AMD EPYC), summing to 85 s.", "Together these used 2.5 vCPU-hours."]}}